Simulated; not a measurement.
{"film": "amorphous Ga–Zn oxide (Ga:Zn = 1:1)", "defect": "one F in place of an O", "series": "F atoms in place of O in amorphous Ga–Zn oxide (Ga:Zn = 1:1), from site to site", "method": "Plane-wave PAW DFT in our DFT code, at the one k-point (¼, ¼, ¼) and at the film's own fixed lattice. r²SCAN found the structures, with the middle of a smooth cutoff at 330 eV in the searches and then at 540 eV. HSE06, DD-PBE0 and HISS are single points at those structures, at 510 eV. DD-PBE0 has 1/ε∞ = 0.306 of exact exchange, by the film's calculated ε∞, and HISS is a double range-separated hybrid. An even number of electrons was relaxed without spin, and then tested for a lower magnetic state in r²SCAN, but not in the hybrids. \"HSE06, relaxed\" is no single point, but has each structure converged again in HSE06. At each charge DFT relaxed starting structures about the site. Where a first round of those gave a form of the wanted sort, with an even number of electrons, a learned potential proposed more. The lowest form of that sort was taken, which needn't be the lowest in the cell. Where hops were searched, it then settled, step by step, into any lower minimum that it reaches with its charge kept, either over less than 0.2 eV or, if that minimum is no hop away, by a way no higher than its lowest hop. The film wasn't annealed about it. At +1 it's the ion F⁻ at the chosen O's site, or within 2.5 Å of it. At −1, r²SCAN searched for a form that traps two further electrons on metals, of which one lies within 4.2 Å of that site or of the ion. Where there is none, or the level (+1/−1) lies over the conduction edge, it's a shallow donor as far as this search shows, and any such trap is at most metastable. Its starts had the ion at or beside its site, so that form and level are for an ion that has had no time to diffuse away. Parting into a neutral vacancy and a distant ion is often lower, and is estimated apart, where both were calculated. That adds the vacancy's formation energy to that of the added ion that is its cell's lowest in r²SCAN, with no interaction or barrier. Charge 0 wasn't searched, since all three traps of one electron that we tested gave it to the band in a larger cell. A formation energy has the Fermi level at the same method's conduction edge, counts F from ½F₂ and O from ½O₂ at rest, and has Kumagai and Oba's correction for a charge's images. A level (q/q′) is the Fermi level at which those charges' lowest forms tie. Unless they say otherwise, levels are counted from the same method's conduction edge in the perfect cell, with its atoms at rest, so a positive one is in the band. The valence edge is that cell's highest filled level, and a level under it means that the holes would rather be in the band. Two charges' forms may lie at different places, and what is calculated from both then includes the energy of that move. The edges are from a 2×2×2 mesh through Γ. Electrons that spread over more than a quarter of the atoms are the band's, and give no value. Atoms' charges and spins, lengths and harmonic wavenumbers are r²SCAN's, the last with all but the defect's own atoms held. A free energy adds the ideal gases, those atoms' modes and an O₂'s spin states, less the chosen O's three modes for each O of the film that those atoms include or replace, and no other change in the film's vibrations or edges. To see whether the glass itself had relaxed, each of r²SCAN's forms was undone and relaxed, which can miss a gain. A form one hop away wasn't, and may include one. It's the end of a hop that was recorded, and others may end lower. In, Ga and Zn count as bonded to O, F or N within 2.65, 2.35 and 2.5 Å, and to Cl within 0.35 more. Two anions are bonded within 2.1 Å, or 2.3 with Cl. A metal's count of O leaves out an added O₂. Its bond to O is broken or made if it passes that length by 0.15 Å on both sides. Coordinates are in Å from the middle of the defect's anions, or from the O that has most of a lone hole, as are a form's distances to the chosen site and to other forms. The film's change leaves out any atom that is added or taken out, with its bonds.", "film's_making": "The film is modelled by 8 cubic, periodic and stoichiometric cells of 162 atoms, with no surface and no hydrogen of their own. A learned potential cooled each from a melt, at 10 K/ps from 1,900 to 700 K, at no pressure. r²SCAN relaxed the cells to zero pressure, though a cube keeps a shear stress of about 1 GPa, and aged them: it put a vacancy (neutral, and +2) or a proton at each O, or a hydride beside each metal atom, relaxed, undid that and relaxed again, and kept any form that was over 0.04 eV lower with no O–O or metal–metal bond. A wider search can still find lower ones. A sputtered or ALD film isn't made so, and its structure may differ.", "known_errors": "At 30 sites of ten such defects in three compositions, r²SCAN's search was repeated with up to twice the starts and other random shakes. Of their 55 forms, 51 kept their energy within 0.05 eV. The other four differed by 0.3 to 0.5 eV (20 to 35% of r²SCAN's mean gap), two each way, so a search can miss a lower form. The two that fell were among the five traps beside F or Cl, so the level (+1/−1) may well be too high, there by 0.15 eV. In cells four times as large, relaxed again in r²SCAN at the lower cutoff and with no new search, 55 formation energies moved by 0.13 eV, and 39 levels by 0.12 (root mean squares; both about 9% of that gap). Those of charged added O, of two holes and of two trapped electrons moved by up to 0.5. At the same structures, 16 r²SCAN levels differed in VASP by 0.04 eV, and 47 formation energies by 0.08 (root mean squares; 3 and 6% of that gap). From each method's conduction edge, 27 two-electron levels of added O, and of N, F or Cl in an O's place, lay on average 0.60 eV higher in r²SCAN than in the RPA with G₀W₀'s edge, and 0.42 higher in HSE06 (20 and 14% of G₀W₀'s gap). DD-PBE0's and HISS's differed from the RPA's by 2 and 4% of it (root mean squares).", "lab_check": "No energy or level of this defect in an amorphous film was compared with a measurement, so those and their trends with composition are unchecked. In crystals, the enthalpies of making ZnF₂ and GaF₃ from their metals' oxides and F₂, with O₂ given off, were compared with measured ones, at 298 K and with r²SCAN's harmonic modes. HSE06's were 2.5% off (0.05 eV for each F; a root mean square), within our bar of 0.2 eV, r²SCAN's and DD-PBE0's 3%, and HISS's 6%. In crystalline In₂O₃ and ZnO, r²SCAN's search found no form that traps further electrons. That agrees with measured films of In₂O₃ and (Mg,Zn)O, in which F is a shallow donor, though most of their F gives no carrier. HSE06's gap of amorphous InGaZnO₄ is 21% under measured ones, and DD-PBE0's and HISS's are 8 to 9% over.", "cell": {"atoms": "Ga36 Zn36 O90", "side_Å": 12.53, "film's_density_g/cm³": 5.17}, "site": "cell 2, site 115 (Ga2Zn), an O that was chosen at random, apart from its cell's others", "that_O_in_the_perfect_film": {"its_metals_(and_how_many_O_each_has)": "Ga at 1.86 Å (4 O), Ga at 1.87 Å (4 O), Zn at 1.93 Å (4 O)", "Bader_charge_e": -1.33, "electron's_potential_energy_over_the_mean_at_O_eV": -0.34, "atoms_within_3.5_Å_of_it_xyz": "O 0.00 0.00 0.00; Ga 1.56 0.58 0.83; Ga 0.16 0.11 -1.86; Zn -1.25 -1.12 0.95; O 2.59 0.92 -0.58; O 1.06 1.97 1.95; O 2.14 -0.88 1.89; O -1.45 -0.36 -2.61; O 1.32 -1.17 -2.51; O -0.43 -2.84 1.45; O 0.60 1.68 -2.68; O -2.64 -1.86 -0.19; O -1.94 -0.26 2.60; Ga 1.43 -2.62 1.39; Zn -0.62 1.54 2.86"}, "cell's_gap_eV": {"r²SCAN": 1.89, "HSE06": 3.14, "DD-PBE0": 4.41, "HISS": 4.07, "HSE06, relaxed": 3.17}, "calculated_static_permittivity_in_the_correction": 10.8, "charges": [{"charge": "+1", "starting_structures": "24", "it_is": "a fluoride ion", "its_anions": [{"atom": "F", "its_metals_(and_how_many_O_each_has)": "Zn at 1.97 Å (3 O), Ga at 2.06 Å (4 O), Zn at 2.20 Å (4 O)", "Bader_charge_e": -0.8}], "from_the_chosen_site_Å": 1.02, "film's_change": {"furthest_move": "O by 1.00 Å", "move_over_0.5_Å": "3 O and 1 Zn", "bonds_broken": "3 Zn–O", "bonds_made": "2 Ga–O and 3 Zn–O"}, "atoms_within_3.5_Å_xyz": "F 0.00 0.00 0.00; Zn -1.23 -1.53 0.17; Ga 1.95 0.69 -0.01; Zn -0.46 1.22 1.76; O 1.07 2.14 0.86; O -1.93 -0.59 1.73; O 1.92 0.52 -1.78; O 2.46 -0.90 0.91; O -0.11 -2.98 0.65; Ga 0.60 0.05 -3.00; Ga 1.70 -2.67 0.44; O -1.14 -0.43 -3.04; O -2.24 2.03 1.53; O -2.51 -2.17 -1.10", "its_own_atoms'_wavenumbers_cm⁻¹": [433, 234, 176], "formation_energy_eV": {"r²SCAN": -0.75, "HSE06": -0.54, "DD-PBE0": -0.09, "HISS": -0.28, "HSE06, relaxed": -0.53}, "of_which_the_images'_correction_in_r²SCAN_eV": 0.1, "to_add_for_a_free_energy_eV": {"against": "1 bar of F₂ and 0.2 bar of O₂"}}, {"charge": "−1", "starting_structures": "45, of which 21 shared their charge with a band, or had no bond to hold it", "it_is": "a fluoride ion, with two electrons trapped near it", "its_anions": [{"atom": "F", "its_metals_(and_how_many_O_each_has)": "Zn at 2.03 Å (2 O), Zn at 2.09 Å (4 O), Ga at 2.13 Å (4 O)", "Bader_charge_e": -0.8}], "trapped_electrons": {"of_the_highest_filled_level": "Zn with 2 O has 23% (and gains 0.46 e), Ga with 3 O has 21% (and gains 0.71 e)", "closest_of_those_metals": "Zn–Ga at 2.40 Å, against 3.10 in the perfect film"}, "from_the_chosen_site_Å": 1.07, "film's_change": {"furthest_move": "O by 2.13 Å", "move_over_0.5_Å": "7 O, 3 Zn and 2 Ga", "bonds_broken": "1 Ga–O and 5 Zn–O", "bonds_made": "2 Ga–O and 4 Zn–O"}, "atoms_within_3.5_Å_xyz": "F 0.00 0.00 0.00; Zn -0.78 -1.84 0.35; Zn -0.34 1.03 1.79; Ga 2.04 0.60 0.06; O 1.14 2.10 0.89; O -1.77 -0.80 1.76; O 2.00 0.41 -1.72; O 2.54 -0.77 1.10; Ga 0.68 -0.14 -2.90; O -2.12 1.84 1.38; O -1.06 -0.58 -3.00; O -2.29 -2.38 -0.92; Ga -3.17 0.35 1.36", "its_own_atoms'_wavenumbers_cm⁻¹": [368, 281, 199], "trapped_electrons'_Kohn–Sham_level_from_the_conduction_edge_eV": {"r²SCAN": -1.07, "HSE06": -1.83, "DD-PBE0": -2.95, "HISS": -2.45, "HSE06, relaxed": -1.82}, "formation_energy_eV": {"r²SCAN": -0.1, "HSE06": -0.42, "DD-PBE0": -0.99, "HISS": -0.85, "HSE06, relaxed": -0.44}, "of_which_the_images'_correction_in_r²SCAN_eV": 0.11, "to_add_for_a_free_energy_eV": {"against": "1 bar of F₂ and 0.2 bar of O₂"}}], "between_the_charges'_forms_in_r²SCAN_Å": {"+1 and −1": 0.2}, "levels_from_the_conduction_edge_eV": {"(+1/−1)": {"r²SCAN": 0.32, "HSE06": 0.06, "DD-PBE0": -0.45, "HISS": -0.28, "HSE06, relaxed": 0.04}}, "stablest_of_these_charges_at_the_conduction_edge,_before_any_hop": {"r²SCAN": "+1", "HSE06": "+1", "DD-PBE0": "−1", "HISS": "−1", "HSE06, relaxed": "+1"}, "those_methods_agree_on_it": false, "formation_energy_of_this_site's_bare_vacancy,_before_any_settling_elsewhere,_by_charge_eV": {"+2": {"r²SCAN": 4.17, "HSE06": 4.47, "DD-PBE0": 5.54, "HISS": 5.42, "HSE06, relaxed": 4.49}, "0": {"r²SCAN": 3.38, "HSE06": 3.17, "DD-PBE0": 3.25, "HISS": 3.52, "HSE06, relaxed": 3.16}}, "energy_of_filling_it_from_½F₂,_with_electrons_at_the_conduction_edge_eV": {"from charge 0 to +1": {"r²SCAN": -4.13, "HSE06": -3.71, "DD-PBE0": -3.34, "HISS": -3.81, "HSE06, relaxed": -3.69}, "from charge +2 to +1": {"r²SCAN": -4.91, "HSE06": -5.01, "DD-PBE0": -5.63, "HISS": -5.71, "HSE06, relaxed": -5.02}}, "if_it_parts_into_that_vacancy_and_a_distant_ion": {"added_ions_compared_in_this_cell": 2, "formation_energy_of_the_lowest_at_−1_eV": {"r²SCAN": -4.16, "HSE06": -4.21, "DD-PBE0": -4.85, "HISS": -4.96, "HSE06, relaxed": -4.22}, "its_sum_with_the_neutral_vacancy's_eV": {"r²SCAN": -0.79, "HSE06": -1.05, "DD-PBE0": -1.6, "HISS": -1.44, "HSE06, relaxed": -1.06}, "that_sum_over_the_searched_form_at_−1_eV": {"r²SCAN": -0.68, "HSE06": -0.62, "DD-PBE0": -0.61, "HISS": -0.59, "HSE06, relaxed": -0.62}, "level_(+1/−1)_with_that_sum,_from_the_conduction_edge_eV": {"r²SCAN": -0.02, "HSE06": -0.25, "DD-PBE0": -0.75, "HISS": -0.58, "HSE06, relaxed": -0.27}}, "notes": ["At charge −1, the film doesn't go back once the defect is undone, but in r²SCAN stays 0.46 eV over where it began.", "In r²SCAN, HSE06 and relaxed HSE06 it's a shallow donor here, unless the ion can leave its site behind, and this form at −1 is at most metastable."], "note_on_the_runs": "A run of rough relaxations has up to four, with the time of all and the steps of the longest.", "run_times": ["rough r²SCAN relaxations of a search, in our DFT code, 37 runs (162 atoms): 81 to 2,519 s each on 4 vCPUs (AMD EPYC, Intel Xeon).", "relaxations with a learned potential, and not DFT (162 atoms): 5 s on one shared H100.", "r²SCAN relaxation and single point, in our DFT code, 4 runs (162 atoms): 168 to 525 s each on 8 vCPUs (AMD EPYC, Intel Xeon).", "single points in HSE06, DD-PBE0, HISS, with the search for lower states, in our DFT code, 3 runs (162 atoms): 40 to 49 s each on one H100.", "HSE06 relaxation and single point, in our DFT code, 3 runs (162 atoms): 21 to 22 s each on one H100.", "r²SCAN force constants by finite differences, in our DFT code, 3 runs (162 atoms): 229 to 499 s each on 8 vCPUs (AMD EPYC, Intel Xeon).", "the molecule F₂ in each method, with its modes, in our DFT code (2 atoms): 326 s on 8 vCPUs (Intel Xeon).", "the molecule O₂ in each method, in our DFT code (2 atoms): 79 s on one H200.", "single points in r²SCAN, HSE06, DD-PBE0, HISS, with the search for lower states, in our DFT code (162 atoms): 104 s on one H100.", "single points in HSE06, with the search for lower states, in our DFT code (162 atoms): 36 s on one H100."]}